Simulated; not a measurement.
{"formula": "LiAc2FeO6", "space_group": "Fm-3m", "property": "magnetic ground state among collinear orders", "method": {"name": "r²SCAN+U (U = 2.5 eV on Fe)", "program": "dft", "known_error": "On oxides and halides with a U in our tests, it told rightly whether a magnet has a net moment or is an antiferromagnet in 158 of 184, missed measured ordered moments by 0.3 μB on average, and gave an order to 10 of 11 that really have none."}, "notes": ["The moments are spins alone, and a site's is that within a sphere whose radius is about 0.4 of its atom's shortest bond.", "The values with spin–orbit coupling rest on a further run, with no atom moved and the spins started along c. All the others leave it out.", "In our tests on oxides, the gap in r²SCAN with a U missed measured ones by 0.5 eV on average, and was about as often too wide as too narrow."], "caution": "Some of these results are doubtful; see the notes after them.", "values": {"magnetic_order": "antiferromagnetic", "kind_of_order_is_decided_in_this_method": true, "net_moment_μB_per_formula_unit": 0.0, "site_moments_μB": {"Fe": [2.67, -2.67]}, "with_spin_orbit": {"sizes_of_spin_moments_μB": {"Fe": 2.66}}, "without_it_on_the_same_k_points": {"sizes_of_spin_moments_μB": {"Fe": 2.67}}, "list_of_orders": [{"order": "the ground state's order (spins opposed in 2/3 of the Fe–Fe pairs at 5.51 Å)", "energy_meV_per_magnetic_atom": -12.4}, {"order": "spins opposed in half of the Fe–Fe pairs at 5.51 Å", "energy_meV_per_magnetic_atom": -9.4}, {"order": "parallel spins", "energy_meV_per_magnetic_atom": 0}, {"order": "no moments", "energy_meV_per_magnetic_atom": 2805}]}, "structure": {"cell": {"a": 7.797}, "sites": [["Li", "4a", 0, 0, 0], ["Fe", "4b", 0.5, 0.5, 0.5], ["Ac", "8c", 0.25, 0.25, 0.25], ["O", "24e", 0.2621, 0, 0]], "relaxed_in": "r²SCAN+U (U = 2.5 eV on Fe)", "starting_structure": "a calculated one from the Alexandria database"}, "ground_state": {"method": "r²SCAN+U", "program": "dft", "energy_above_hull_meV_per_atom": 0}, "notes_on_the_results": {"notes": ["By their coarse meshes of k-points, the list's energies can be several meV off.", "The crystal's relaxation began in space group C2/m with 10 atoms in the primitive cell, and ended within 0.03 Å of the higher symmetry of space group Fm-3m.", "Spins are opposed in 2/3 of the Fe–Fe pairs at 5.51 Å and in none at 7.80 Å. The spins form alternating (100) layers, 3.9 Å apart.", "This is the lowest state found from seven collinear starts. The list's distances and energies, per Fe, are from rougher runs with fewer k-points, on the structure relaxed from parallel spins. With the two compared states relaxed and with the full k-points, this state lies 12.2 meV per Fe below parallel spins. In the list, the state at +2805 is a metal."]}}